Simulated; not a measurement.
{"formula": "La3Ga5NbO14", "space_group": "C2", "property": "piezoelectric response", "method": {"name": "r²SCAN, from the Berry phases and stresses of strained cells, the Born charges and the vibrations at Γ, at 0 K", "program": "dft", "known_error": "In our tests of r²SCAN on three crystals like wurtzite, d₃₃ was 2 to 20% from the measured one, and a soft crystal's coefficients, or those whose electrons' and atoms' parts largely cancel, can be much further off; none of those tests was on a magnet."}, "notes": ["The coefficients are the independent ones of one domain, in Voigt's notation, with x along a and y in the plane of a and b. e is for a held strain, and d for a free crystal. Both change sign in the inverted crystal.", "The remaining notes are on the crystal's structure and ground state.", "r²SCAN can choose the wrong magnetic order, or give one to a crystal that really has none."], "caution": "The crystal's structure or ground state is in some doubt; see the notes after the results.", "values": {"largest_longitudinal_e_C_per_m2": null, "largest_longitudinal_d_pC_per_N": null, "largest_shear_d_pC_per_N": null, "size_of_hydrostatic_d_pC_per_N": null, "largest_longitudinal_g_mV_m_per_N": null, "largest_thickness_coupling_k2_percent": null, "largest_shear_thickness_coupling_k2_percent": null, "largest_clamped_film_e31f_C_per_m2": null, "largest_harvesting_figure_GPa": null, "e_C_per_m2": null, "d_pC_per_N": null}, "structure": {"cell": {"a": 14.369, "b": 8.181, "c": 5.2, "beta": 90.91}, "sites": [["La", "2a", 0, 0, 0], ["La", "4c", 0.2134, 0.3644, 0.9863], ["Ga", "2b", 0, 0.3339, 0.5], ["Ga", "4c", 0.1237, 0.6884, 0.5052], ["Ga", "4c", 0.1636, 0.0756, 0.4686], ["Nb", "2a", 0, 0.5877, 0], ["O", "4c", 0.0434, 0.7634, 0.7536], ["O", "4c", 0.0704, 0.1931, 0.3007], ["O", "4c", 0.0766, 0.4423, 0.7298], ["O", "4c", 0.1128, 0.5493, 0.2205], ["O", "4c", 0.1544, 0.8751, 0.3071], ["O", "4c", 0.1662, 0.0811, 0.8163], ["O", "4c", 0.2332, 0.6593, 0.6954]], "relaxed_in": "r²SCAN", "starting_structure": "a calculated one from the Materials Project"}, "ground_state": {"method": "r²SCAN", "program": "dft", "energy_above_hull_meV_per_atom": 44, "magnetic_order": "ferromagnetic", "kind_of_order_is_decided_in_this_method": false}, "notes_on_the_results": {"notes": ["No reliable coefficients were found. With the atoms free, the lowest eigenvalue of the elastic constants, which counts a shear's constant twice, is −45.3 GPa, and still −10.9 GPa with the vibrations and strains stiffened by their likely error, so in this method the structure is mechanically unstable. The lowest eigenvalue belongs to a strain in the proportions ε₄ = −0.8, ε₆ = 1, with x along a and y in the plane of a and b. What the strained cells gave in r²SCAN follows. Those numbers are for a cell that is held in this shape, and don't count as results. Elastic constants, with the atoms free and no field: C₁₁ = 188, C₁₂ = 94.1, C₁₃ = 99.8, C₂₂ = 170, C₂₃ = 108, C₃₃ = 259, C₄₄ = 22.8, C₅₅ = 48.6, C₆₆ = 7.5, C₁₅ = −4.9, C₂₅ = 9.2, C₃₅ = 0.9 and C₄₆ = 37.0 GPa. Piezoelectric stress coefficients, with x along a and y in the plane of a and b: e₁₄ = −0.95, e₁₆ = 1.34, e₂₁ = 0.61, e₂₂ = 0.78, e₂₃ = 0.04, e₂₅ = −0.48, e₃₄ = 2.83 and e₃₆ = −3.02 C/m².", "The remaining notes are on the crystal's structure and ground state.", "The crystal's relaxation began in space group P321 with 23 atoms in the primitive cell, and didn't keep that symmetry.", "The magnetic order is undecided, since the lowest states are too close to rank with confidence.", "The gap depends on the order: in r²SCAN and on the same k-points, another state, with opposed spins and no net moment, has a gap that is 0.08 eV wider.", "Without a U, the gap in r²SCAN of a compound with moments on an open d shell can be several times too narrow."]}, "run_times": {"this_property": ["r²SCAN finite-difference Γ-point phonons with their ground state, 2 runs (23 atoms, spin-polarised): 50 min (72 k-points) and 2.7 h (300 k-points) on 16 vCPUs (Intel Xeon).", "r²SCAN single point with Berry-phase polarisation, 79 runs (23 atoms, spin-polarised): from 39 s (112 k-points) to 4.1 min (175 k-points) on 16 vCPUs, summing to 2.5 h.", "HSE06 single point (23 atoms, 24 k-points, spin-polarised): 1.8 min on 16 vCPUs (Intel Xeon).", "HSE06 DFPT permittivity and Born charges with their ground state (23 atoms, 24 k-points, further k-points of its own for the field's response, spin-polarised): 30 min on 32 vCPUs (Intel Xeon).", "Together these used 112 vCPU-hours."]}}